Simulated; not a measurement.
{"formula": "LaB6", "space_group": "Pm-3m", "property": "the elastic constants, and the bulk, shear and Young's moduli", "method": {"name": "small strains, starting from the crystal as relaxed in vdW-DF-cx", "program": "VASP 6.6.1", "run_in": "vdW-DF-cx", "as_run": ["VASP strained the relaxed crystal, in vdW-DF-cx."], "in_general": "The cell is strained slightly along each independent direction, its atoms are relaxed, and the elastic constants are read from the stresses, in the ground state's own method and magnetic order. The moduli are Hill's means for a dense polycrystal at 0 K. They say how a perfect crystal gives at first, and nothing of when it yields or breaks. Our DFT code, VASP or ABINIT gives the forces and stresses, and our own scripts fit the constants to them. Outside our DFT code they also relax the atoms, and they correct VASP's stress for its cutoff."}, "notes": ["VASP strained the relaxed crystal, in vdW-DF-cx."], "structure": {"cell": {"a": 4.147}, "sites": [["La", "1a", 0, 0, 0], ["B", "6f", 0.1992, 0.5, 0.5]], "relaxed_in": "vdW-DF-cx", "starting_structure": "a measured one from the Crystallography Open Database"}, "values": {"bulk_modulus_in_GPa": 177, "shear_modulus_in_GPa": 130, "Young's_modulus_in_GPa": 313}, "notes_on_the_results": {"notes": ["Elastic constants in GPa (atoms relaxed under strains of about 2%): C₁₁ = 476, C₁₂ = 26.8, C₄₄ = 88.5.", "A polycrystal, by Hill's mean: bulk modulus 177 GPa, shear modulus 130 GPa, Young's modulus 313 GPa, Poisson's ratio 0.20."]}, "run_times": {"this_calculation": ["The learned potential PET-OMat, finite-difference Hessian to precondition DFT's relaxation, 2 runs (7 atoms): 12 s each on 4 vCPUs (AMD EPYC).", "VASP, vdW-DF-cx relaxation in a fixed cell for the elastic constants, 2 runs (7 atoms, 16×16×16 k-mesh, 3 steps): 3.4 to 5.1 min each on 16 vCPUs (Intel Xeon).", "Together these used 2.3 vCPU-hours."]}}